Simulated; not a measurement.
{"formula": "MgGaBi", "space_group": "Pnma", "property": "orbital make-up of the electronic states", "method": {"name": "r²SCAN+rVV10, with Löwdin's projections of the states", "program": "our DFT code", "known_error": "In our tests on 61 crystals, our DFT code and VASP agreed within 0.05 eV on a centre and 1 point on a share nine times in ten, but another choice of orbitals often changes a share by 10 to 60% of itself, and typically moves a centre by 0.1 eV, or by 0.3 for an early metal's d and 0.7 for a metal's p."}, "notes": ["Our DFT code projects the states on free atoms' orbitals, made orthogonal by Löwdin's method, and our own script averages over energy, so counts and shares are approximate.", "A shell's centre is the mean energy of the middle 80% of its filled states, over all its element's atoms, and its marks are the means around their 10% and 90% points. Its count includes its share of the bonds, so a formally empty shell has one too.", "Energies are from the Fermi level, and states are counted down to −17 eV. A shell may have gaps between its marks, so its centre is a mean and needn't be a level. Weight in a distant band can pull a mark far out, and the centre too.", "Densities of states are of both spins, and are converged to about 5%, except beside narrow peaks and in dips. Those at the Fermi level are averaged over about 0.1 eV, so beside a steep edge they take in its tail.", "The rest of the states lies in shells that aren't named, such as most elements' outer s, or in no orbital, as between the atoms. Most metals' empty p shells aren't projected on, so their neighbours' counts and shares take in part of that weight.", "These states are calculated without spin–orbit coupling, which would split Bi 6p."], "values": {"filled_shells": {"Ga 4s": {"electrons_per_atom": 1.8, "centre_eV": -5.25, "lower_mark_eV": -7.7, "upper_mark_eV": -1.1}, "Ga 4p": {"electrons_per_atom": 1.8, "centre_eV": null, "lower_mark_eV": null, "upper_mark_eV": -1.1}, "Bi 6s": {"electrons_per_atom": 1.7, "centre_eV": -11.28, "lower_mark_eV": -12.0, "upper_mark_eV": -7.1}, "Bi 6p": {"electrons_per_atom": 3.9, "centre_eV": -2.93, "lower_mark_eV": -6.3, "upper_mark_eV": -1.0}}, "states_at_the_fermi_level_per_eV_per_atom": 0.17, "mean_states_per_eV_per_atom_in_ranges_from_the_fermi_level": {"−1.5 to 0 eV": 0.34, "−0.3 to 0 eV": 0.09, "0 to 0.3 eV": 0.27, "0 to 1.5 eV": 0.42}, "shares_at_the_fermi_level_percent": {"Ga 4p": 47, "Bi 6p": 19, "Bi 6s": 10, "Ga 4s": 9, "the rest": 15}, "states_at_the_fermi_level_per_eV_per_atom_of_its_element": {"Ga 4s": 0.045, "Ga 4p": 0.24, "Bi 6s": 0.049, "Bi 6p": 0.096}}, "structure": {"cell": {"a": 7.76, "b": 4.826, "c": 8.148}, "sites": [["Mg", "4c", 0.12, 0.25, 0.0671], ["Ga", "4c", 0.0071, 0.25, 0.7056], ["Bi", "4c", 0.2282, 0.25, 0.4118]], "relaxed_in": "r²SCAN+rVV10", "starting_structure": "a calculated one from the Alexandria database"}, "ground_state": {"method": "r²SCAN+rVV10", "program": "our DFT code", "energy_above_hull_meV_per_atom": 140, "magnetic_order": "none"}, "notes_on_the_results": {"notes": ["Part of Ga 4p lies far down, among the s bands, which pull its lower mark down to −10.6 eV, and can pull its centre too, which comes out at −3.68 eV, so neither is given as a value.", "Within 1.5 eV of the Fermi level the density of states, per eV and atom and averaged over about 0.1 eV, is highest (0.65) at −1.45 eV. Within 1.5 eV of the Fermi level it is lowest (0.078) at −0.20 eV."]}, "run_times": {"this_property": ["Our DFT code, r²SCAN+rVV10 single point with density of states (12 atoms, 200 k-points, 1,008-point k-mesh for the density of states): 59 s on 16 vCPUs (Intel Xeon)."]}}